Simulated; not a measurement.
{"formula": "K2CePa2Se6", "space_group": "C2/m", "property": "magnetic ground state among collinear orders", "method": {"name": "r²SCAN+rVV10", "program": "dft", "known_error": "On compounds of Ce, Yb and the actinides in our tests, it told rightly whether a magnet has a net moment or is an antiferromagnet in 29 of 41, and gave moments to 30 of 43 that have no magnetic order. Its competing phases and elements may have used any of our builds. Put on one zero, their energies agreed within 0.13 meV per atom in nine of ten, but about one magnetic run in fifty ended in another state."}, "notes": ["The moments are spins alone, and a site's is that within a sphere whose radius is about 0.4 of its atom's shortest bond.", "A label such as Se2 counts that element's sites, in the structure's order.", "The values with spin–orbit coupling rest on a further run, with no atom moved and the spins started along c. All the others leave it out. A small change in Ce's spin doesn't show that the coupling matters little.", "The polarisation is averaged over about 0.1 eV.", "Few compounds of Pa have been made, so a missing competing phase is likelier than usual.", "r²SCAN leaves the 4f electron of trivalent Ce at the Fermi level, which can make an insulator a metal. A partly filled 4f shell has several states in r²SCAN, and a calculation can end in one that is up to 0.1 eV per atom above the lowest.", "A partly filled 5f shell has several states in r²SCAN, and a calculation can end in one that is up to 0.1 eV per atom above the lowest, with another gap and another ranking of the magnetic orders.", "The moments on protactinium are the spins alone, without the orbital moment, which opposes the spin and is usually as large or larger. The real moments on protactinium, and their order, may be quite different, or they may vanish.", "r²SCAN+rVV10 can give a metal moments that are too large, or that the real one lacks, and can choose the wrong order.", "The moment on Ce is the spin alone, without the orbital moment, which opposes the spin and is usually larger."], "caution": "Some of these results are doubtful; see the notes after them.", "values": {"magnetic_order": "ferromagnetic", "kind_of_order_is_decided_in_this_method": false, "net_moment_μB_per_formula_unit": 4.0, "magnetisation_T": 0.13, "site_moments_μB": {"Ce": 1.08, "Pa": 1.2, "Se2": -0.03}, "spin_polarisation_at_fermi_level_percent": 100, "whole_band_gap_of_the_insulating_spin_eV": 2.89, "with_spin_orbit": {"sizes_of_spin_moments_μB": {"Ce": 1.1, "Pa": 1.09}, "net_spin_moment_μB_per_formula_unit": 3.83}, "without_it_on_the_same_k_points": {"sizes_of_spin_moments_μB": {"Ce": 1.1, "Pa": 1.2}, "net_spin_moment_μB_per_formula_unit": 4.0}, "list_of_orders": [{"order": "parallel spins", "energy_meV_per_magnetic_atom": 0}, {"order": "spins opposed in none of the Pa–Pa pairs at 4.15 Å, none at 4.32 Å, all of the Ce–Ce pairs at 8.02 Å and none of the Ce–Pa pairs at 4.23 Å", "energy_meV_per_magnetic_atom": 5.1}, {"order": "spins opposed in half of the Pa–Pa pairs at 4.15 Å, 1/4 at 4.32 Å, all of the Ce–Ce pairs at 8.02 Å and 1/4 of the Ce–Pa pairs at 4.23 Å", "energy_meV_per_magnetic_atom": 7.5}, {"order": "spins opposed in all of the Pa–Pa pairs at 4.15 Å, half at 4.32 Å, none of the Ce–Ce pairs at 8.02 Å and half of the Ce–Pa pairs at 4.23 Å", "energy_meV_per_magnetic_atom": 24}, {"order": "Ce opposed to Pa (spins opposed in none of the Pa–Pa pairs at 4.15 Å, none at 4.32 Å, none of the Ce–Ce pairs at 8.02 Å and all of the Ce–Pa pairs at 4.23 Å)", "energy_meV_per_magnetic_atom": 29}]}, "structure": {"cell": {"a": 7.379, "b": 12.774, "c": 8.019, "beta": 107.25}, "sites": [["K", "4g", 0, 0.1656, 0], ["Ce", "2c", 0, 0, 0.5], ["Pa", "4h", 0, 0.3376, 0.5], ["Se", "4i", 0.2704, 0, 0.2865], ["Se", "8j", 0.2369, 0.1733, 0.7065]], "relaxed_in": "r²SCAN+rVV10", "starting_structure": "a calculated one from the Alexandria database"}, "ground_state": {"method": "r²SCAN+rVV10", "program": "dft", "energy_above_hull_meV_per_atom": 58}, "notes_on_the_results": {"notes": ["By their coarse meshes of k-points, the list's energies can be several meV off.", "The magnetic order is undecided, since the lowest states are too close to rank with confidence. One of them has opposed spins and no net moment, and the values are for another.", "No state is clearly lower than this one, of those found from 16 collinear starts. The list's distances and energies, per Ce or Pa atom, are from rougher runs with fewer k-points, on the structure relaxed from parallel spins. With the two compared states relaxed and with the full k-points, the best other state lies 0.2 meV per Ce or Pa atom lower. That is so slight that parallel spins are shown by convention. The list leaves out further states, from +7.7 up.", "It is a half-metal, with its gap in the minority spin. r²SCAN puts the filled 5f levels of protactinium too high and the empty ones too low, which can close a gap, and then makes its magnetic order and spin polarisation unreliable.", "Spin–orbit coupling takes the ground state's density of states at the Fermi level from 0.25 to 0.36 per eV per atom."]}}